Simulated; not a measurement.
{"formula": "K4CdV5O15Cl", "space_group": "P4", "property": "electric field gradients and quadrupole couplings", "method": {"name": "r²SCAN", "program": "dft", "known_error": "In our tests on 74 crystals, 83 quadrupole couplings of various elements lay typically 10% from the measured ones, and within 25% four times in five, though small ones can be far off."}, "notes": ["The gradients are for atoms at rest. Vzz is the tensor's principal value of largest size. A coupling is the size of eQVzz/h, for the isotope's tabulated quadrupole moment Q (Stone, IAEA, INDC(NDS)-0833, 2021). A site's number counts its element's sites in the structure's order.", "The remaining notes are on the crystal's structure and ground state.", "In our tests on thirteen oxides of pentavalent V, the gap in r²SCAN was from 13% narrower than the measured one to 30% wider, and more often wider."], "caution": "Some of these results are doubtful; see the notes after them.", "structure": {"cell": {"a": 9.086, "c": 5.341}, "sites": [["K", "4d", 0.1647, 0.3258, 0], ["Cd", "1a", 0, 0, 0.4142], ["V", "1b", 0.5, 0.5, 0.4506], ["V", "4d", 0.1441, 0.6158, 0.4774], ["O", "1b", 0.5, 0.5, 0.7472], ["O", "2c", 0, 0.5, 0.3564], ["O", "4d", 0.1239, 0.7879, 0.3736], ["O", "4d", 0.1435, 0.6124, 0.7836], ["O", "4d", 0.3074, 0.543, 0.3558], ["Cl", "1a", 0, 0, 0.899]], "relaxed_in": "r²SCAN", "starting_structure": "a measured one from the Crystallography Open Database"}, "values": {"sites": {"K": {"Vzz_1e21_V_per_m2": -1.96, "asymmetry": 0.24, "isotope": "39K", "quadrupole_coupling_size_MHz": 2.85, "highest_NQR_line_MHz": 1.44}, "Cd": {"Vzz_1e21_V_per_m2": 7.05, "asymmetry": 0.0}, "V1": {"Vzz_1e21_V_per_m2": 2.09, "asymmetry": 0.0, "isotope": "51V", "quadrupole_coupling_size_MHz": 2.63, "highest_NQR_line_MHz": 0.563}, "V2": {"Vzz_1e21_V_per_m2": 3.11, "asymmetry": 0.91, "isotope": "51V", "quadrupole_coupling_size_MHz": 3.92, "highest_NQR_line_MHz": 0.764}, "O1": {"Vzz_1e21_V_per_m2": -0.51, "asymmetry": 0.0, "isotope": "17O", "quadrupole_coupling_size_MHz": 0.314, "highest_NQR_line_MHz": 0.094}, "O2": {"Vzz_1e21_V_per_m2": 3.28, "asymmetry": 0.22, "isotope": "17O", "quadrupole_coupling_size_MHz": 2.03, "highest_NQR_line_MHz": 0.604}, "O3": {"Vzz_1e21_V_per_m2": -3.19, "asymmetry": 0.78, "isotope": "17O", "quadrupole_coupling_size_MHz": 1.98, "highest_NQR_line_MHz": 0.542}, "O4": {"Vzz_1e21_V_per_m2": -2.17, "asymmetry": 0.81, "isotope": "17O", "quadrupole_coupling_size_MHz": 1.34, "highest_NQR_line_MHz": 0.367}, "O5": {"Vzz_1e21_V_per_m2": 3.89, "asymmetry": 0.69, "isotope": "17O", "quadrupole_coupling_size_MHz": 2.41, "highest_NQR_line_MHz": 0.671}, "Cl": {"Vzz_1e21_V_per_m2": 9.45, "asymmetry": 0.0, "Vzz_axis": "along c (towards a neighbouring Cd)", "isotope": "35Cl", "quadrupole_coupling_size_MHz": 18.7, "highest_NQR_line_MHz": 9.33}}}, "ground_state": {"method": "r²SCAN", "program": "dft", "energy_above_hull_meV_per_atom": 0, "magnetic_order": "none"}, "notes_on_the_results": {"notes": ["By Löwdin's projections, Cl's p orbital along the axis of Vzz holds 1.84 electrons, and the two across it 1.95 each on average. These counts move charge from anions to cations, so they compare only between sites with like neighbours, and to about 0.03 electron. In our tests an imbalance of under 0.2 electron followed the gradient poorly.", "Where the asymmetry is near 1, Vzz's sign and axis say little."]}, "run_times": {"this_property": ["r²SCAN single point with electric field gradients (26 atoms, 80 k-points): 18 s on 16 vCPUs (AMD EPYC).", "r²SCAN single point (26 atoms, 80 k-points): 18 s on 16 vCPUs (AMD EPYC).", "Together these used 9.6 vCPU-minutes."]}}